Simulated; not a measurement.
{"formula": "C6H7ClN2O3", "space_group": "P2_1/c", "property": "relaxed structure and formation energy", "method": {"name": "r²SCAN+rVV10", "program": "dft", "known_error": "On molecular and organic crystals with hydrogen in our tests, none with a Hubbard U, it put 14 formation energies 0.1 eV per atom below their measured enthalpies, and made volumes 5% too small, on average. Its competing phases and elements may have used any of our builds. Put on one zero, their energies agreed within 0.13 meV per atom in nine of ten, but about one magnetic run in fifty ended in another state."}, "notes": ["The hull is built from a list of measured and predicted phases of these elements, in the same method. Most of those were relaxed by a learned potential and then loosely by DFT, which in a few left the potential's cell as it was.", "The formation energy leaves out zero-point energy, which matters with so much hydrogen, and in our tests those of compounds rich in N–H bonds lay 0.06 to 0.19 eV per atom below their measured enthalpies.", "The cohesive energy is relative to free atoms, and not to free molecules.", "An organic compound can lie far above the hull and still keep, since its bonds change only over high barriers.", "The groups are judged by their atoms' distances, and leave out bonds to metals.", "A label such as C1 counts that element's sites, in the structure's order.", "The formation energy is relative to graphite, H₂ molecules, O₂ molecules, N₂ molecules and Cl₂ molecules.", "Our list of phases has no other structure of this formula, so none was compared.", "In a crystal of molecules, the gap in r²SCAN+rVV10 was typically 35 to 45% narrower than by G₀W₀ in our tests."], "structure": {"cell": {"a": 10.098, "b": 7.049, "c": 12.249, "beta": 120.66}, "sites": [["C", "4e", 0.1493, 0.0855, 0.005], ["C", "4e", 0.2034, 0.108, 0.1318], ["C", "4e", 0.2375, 0.7276, 0.5343], ["C", "4e", 0.2795, 0.5427, 0.7165], ["C", "4e", 0.294, 0.7145, 0.663], ["C", "4e", 0.3392, 0.1583, 0.3897], ["H", "4e", 0.0874, 0.1973, 0.936], ["H", "4e", 0.1229, 0.5865, 0.3599], ["H", "4e", 0.1824, 0.2419, 0.1638], ["H", "4e", 0.222, 0.2107, 0.3489], ["H", "4e", 0.2446, 0.6436, 0.9899], ["H", "4e", 0.393, 0.1379, 0.4914], ["H", "4e", 0.4079, 0.2456, 0.8686], ["O", "4e", 0.337, 0.5283, 0.8392], ["O", "4e", 0.3874, 0.4834, 0.1817], ["O", "4e", 0.4227, 0.6212, 0.3522], ["N", "4e", 0.1682, 0.5794, 0.4592], ["N", "4e", 0.3729, 0.6191, 0.238], ["Cl", "4e", 0.0309, 0.5117, 0.1819]], "relaxed_in": "r²SCAN+rVV10", "before_relaxation": {"source": "a measured one from the Crystallography Open Database", "space_group": "P2_1/c", "cell": {"a": 10.618, "b": 7.152, "c": 12.387, "beta": 121.36}, "sites": [["C", "4e", 0.1448, 0.0873, 0.0037], ["C", "4e", 0.2002, 0.1114, 0.1289], ["C", "4e", 0.2302, 0.7183, 0.5323], ["C", "4e", 0.2775, 0.5357, 0.7132], ["C", "4e", 0.2896, 0.7021, 0.6598], ["C", "4e", 0.3365, 0.158, 0.3888], ["H", "4e", 0.0937, 0.1877, 0.9474], ["H", "4e", 0.125, 0.574, 0.37], ["H", "4e", 0.187, 0.2268, 0.1597], ["H", "4e", 0.2344, 0.1977, 0.3549], ["H", "4e", 0.239, 0.6676, 0.9975], ["H", "4e", 0.3872, 0.1482, 0.4811], ["H", "4e", 0.3873, 0.2499, 0.8661], ["O", "4e", 0.3379, 0.522, 0.8362], ["O", "4e", 0.3865, 0.5033, 0.1814], ["O", "4e", 0.4114, 0.6318, 0.3466], ["N", "4e", 0.1602, 0.5738, 0.4575], ["N", "4e", 0.3687, 0.6332, 0.2351], ["Cl", "4e", 0.0327, 0.5155, 0.182]]}}, "values": {"formation_energy_eV_per_atom": -0.242, "energy_above_hull_meV_per_atom": 419, "cohesive_energy_eV_per_atom": 4.56, "band_gap_eV": 2.17, "gap_is_direct": false, "least_direct_gap_eV": 2.19, "density_g_per_cm3": 1.69, "volume_Å3_per_atom": 9.87, "magnetic_order": "none", "covalent_groups_of_non_metals_per_formula_unit": {"C6H7N2O3": 1}, "dimensions_of_bonding": 0, "is_polar": false, "nearest_neighbours_Å": {"H–N": 1.06, "C–H": 1.08, "O–N": 1.22, "C–O": 1.31, "C–C": 1.37, "H–Cl": 1.96}, "neighbours": {"C1 and C3": "1 H at 1.08 to 1.09 Å, 1 N at 1.33 to 1.35 Å and 1 C at 1.37 to 1.38 Å (N–C–C 120 to 121°)", "C2": "1 H at 1.08 Å and 2 C at 1.37 and 1.41 Å (C–C–C 120°)", "C4": "1 O at 1.31 Å and 2 C at 1.41 and 1.42 Å", "C5": "2 C at 1.38 and 1.42 Å and 1 N at 1.45 Å", "C6": "3 H (1 at 1.08 and 2 at 1.09 Å) and 1 O at 1.45 Å", "H1, H3, H4, H5, H6 and H7": "1 C at 1.08 to 1.09 Å", "H2": "1 N at 1.06 Å, facing 1 Cl at 1.96 Å (N–H···Cl 161°)", "O1": "2 C at 1.31 and 1.45 Å (117° apart)", "O2 and O3": "1 N at 1.22 to 1.23 Å", "N1": "1 H at 1.06 Å and 2 C at 1.33 and 1.35 Å (C–N–C 122°)", "N2": "2 O at 1.22 and 1.23 Å (124° apart) and 1 C at 1.45 Å", "Cl": "1 H at 1.96 Å"}, "lowest_mixture_of_other_formulas": [{"formula": "NH4Cl", "space_group": "P-43m", "share_of_atoms": 0.316, "formation_energy_eV_per_atom": -0.706, "structure_is_from": "the Materials Project"}, {"formula": "NH4HCO3", "space_group": "Pccn", "share_of_atoms": 0.263, "formation_energy_eV_per_atom": -0.965, "structure_is_from": "the Materials Project"}, {"formula": "C", "share_of_atoms": 0.237}, {"formula": "C3H3O3N3", "space_group": "C2/c", "share_of_atoms": 0.105, "formation_energy_eV_per_atom": -0.711, "structure_is_from": "the Materials Project"}, {"formula": "CO2", "space_group": "Pa-3", "share_of_atoms": 0.079, "formation_energy_eV_per_atom": -1.384, "structure_is_from": "the Materials Project"}], "energy_above_that_mixture_meV_per_atom": 419}, "measured": ["Measured at 150 K: a = 10.618 Å, b = 7.152 Å, c = 12.387 Å and β = 121.36° (Lynch and McClenaghan, Acta Crystallographica E, 2001; COD 2200042). The relaxed volume is 6.6% smaller. In the measured cell, the relaxed fractional coordinates put every atom but H within 0.15 Å of its measured place, and every H within 0.22 Å. A measured place of H is often rough, above all where it was found with X-rays, which hardly see H and put it too near the atom that it is bonded to.", "Measured: volume 10.57 Å³/atom (150 K, diffraction)."], "notes_on_the_results": {"notes": ["DFT reaches this structure both by itself and after a learned potential has taken the relaxation's first steps. No distortion of lower symmetry was looked for, except any that an order of spins or orbitals brings, so the crystal may be unstable against one.", "Its volume ends 7% smaller than in the measured structure from which it began. The calculation leaves out thermal and zero-point expansion.", "The strongest bonds, judged by their lengths, form separate C₆H₇O₃N₂ groups and single Cl atoms, and the shortest contact between those is H–Cl at 1.96 Å. Between atoms other than H it is O–O at 2.92 Å.", "No moments survive from a start with parallel spins.", "The band gap is indirect, from Γ to the zone-boundary point k = (0.5, 0.5, 0). The least direct gap lies at a point near k = (0.47, 0.33, −0.11). Here k is in the reciprocal axes of the conventional cell."]}, "run_times": {"relaxation_and_ground_state": ["The learned potential PET-MAD, first guess at the structure, which DFT may not use (76 atoms): 41 s on 4 vCPUs (AMD EPYC).", "r²SCAN+rVV10 single point, 2 runs (76 atoms, 18 k-points, spin-polarised): 30 to 33 s each on 16 vCPUs (Intel Xeon).", "r²SCAN+rVV10 relaxation, 4 runs (76 atoms): from 17 s (18 k-points, 2 steps) to 1.7 min (18 k-points, 14 steps) on 16 vCPUs (Intel Xeon), summing to 3.1 min.", "r²SCAN+rVV10 single point with band energies, 2 runs (76 atoms, 18 k-points): 47 s (bands at 59 k-points) and 60 s (bands at 36 k-points) on 16 vCPUs (Intel Xeon).", "Together these used 98 vCPU-minutes."]}}